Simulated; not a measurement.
{"series": "XPS lines: the Ga vacancy in a stack of Al₂O₃ on GaN(0001), by its depth at interface 1, the Ga face, (0001), of GaN under Al₂O₃", "what_changes": "its depth. The atom with the hole differs too, as each member says", "about": "These values are gathered from the members' own records, and the series may have further members that aren't given here. A pair of members is compared in the methods that have both. The methods disagree on it if two put it in opposite orders, each by more than any stated margin, and it's otherwise too close to tell if one is within that margin. Signs are counted likewise. A percentage is null where the mean size is within the margin. Agreement between methods doesn't show that they're right.", "quantities": [{"quantity": "the change that the defect makes in an atom's N 1s binding energy, in eV, with the defect in charge −3", "methods_and_checks": ["XPS binding energies by ΔSCF in VASP 6.6.1, with plane waves to 420 eV and PAW potentials, in the screened hybrid HSE06, the meta-GGA r²SCAN and the GGA PBEsol, each self-consistent. A binding energy is the total energy with one core electron taken from one atom, less the ground state's, with the atoms held. The valence electrons relax about the hole. The hole is spherical and has no spin, and the other core electrons are frozen, so there are no multiplets, spin–orbit splittings, satellites or widths. The structures were relaxed beforehand in our DFT code's HSE06. The runs have the one k-point (¼, ¼, ¼). The electron leaves the cell, and the hole's periodic images are removed by this study's own solution of Komsa and Pasquarello's model, with the layers' calculated optical permittivities. That leaves a lone hole at its nearest interface, with the thick layer on each side going on for ever, and with any layer of under 8.5 Å between them as it is. No layer has free carriers. The defect has the lowest form that a search found near its site, from starts that were built by rule or proposed by learned potentials. It's named as it was built, and its bonds show what it became. Only a few of the added and near atoms have a hole. Most near ones were picked for a bond to an added atom or for the largest change of their potential in our DFT code, so they aren't typical. Each charge has the spin that a search for lower electronic states found in our DFT code, and keeps it with the hole. Of the charges that stayed at the defect, those given are up to three that HSE06 has lowest as the Fermi level crosses the gap of GaN, with the one at its top, and the neutral one of a bare O vacancy. None under −4 was tried, and those over +4 only for some impurities and added protons. The defect's own images are removed by that model too, with static permittivities, and its cell is lined up with the clean stack at the far atoms. Each binding energy is calculated as a difference from the same line in a gas, and put on an absolute scale by the measured N 1s at 405.56 eV in NH₃ (as given in Huang, J. Chem. Theory Comput., 20, 7990, 2024). A shift uses no measured value. The valence edge of GaN is its bulk's, at the layer's middle in the clean stack, in each functional's own bands, and a crystal's includes spin–orbit coupling. Its distance from this cell's last filled level is our DFT code's, with r²SCAN's for PBEsol. A measurement from the Fermi level is higher by that level's height over the edge. Against measurements, this study's HSE06 values (r²SCAN's at metals) were off on average by 0.32 eV (28.4%) in 55 shifts of atoms at interfaces or defects (with the right sign in 50 of the 51 of 0.3 eV or more), 0.33 eV (12.1%) in 16 shifts between layers (with the right sign in 16 of the 16 of 0.3 eV or more) and 0.42 eV (42% of a typical shift of 1 eV) in 38 lines counted from another element's or from a metal's Fermi level. Our marks are 25% with nine right signs in ten for each of the first two groups, and 0.5 eV for the third. By those, the first misses. Without GeO₂'s values, whose miss led us to change Ge's PAW file, the first group was 0.29 eV (26.6%) off, and the first misses. 49 more measured values have no calculated one. A measured peak's assignment to a bonding is itself often inferred, and some were measured on another shell, as Ga's and Ge's 3d. As a test of the frozen core, HSE06's shifts between gas molecules were set against all-electron ΔSCF in PySCF: N 1s was, on average over 5 shifts, 0.07 eV (2%) off. Each value is one atom's, in one small model, and atoms of one bonding differ by a few tenths of an eV in a glass. The core is frozen but for the hole."], "members": [{"member": "a vacancy of Ga (built at Ga79), 6.1 Å into the GaN from interface 1: N74, 2.1 Å from the defect's centre, with bonds to three Ga", "HSE06": -2.53, "r²SCAN": -2.44, "PBEsol": -2.37}, {"member": "a vacancy of Ga (built at Ga79), 6.1 Å into the GaN from interface 1: N94, 2.5 Å from the defect's centre, with bonds to four Ga", "HSE06": -1.77, "r²SCAN": -1.72, "PBEsol": -1.65}, {"member": "a vacancy of Ga (built at Ga110), 3.4 Å into the GaN from interface 1: N125, 2.2 Å from the defect's centre, with bonds to three Ga", "note": "With the defect in charge −3, 4 bonds beyond the defect's own atoms have formed or broken, so the changes include a rearrangement of the stack."}, {"member": "a vacancy of Ga (built at Ga110), 3.4 Å into the GaN from interface 1: N94, 2.1 Å from the defect's centre, with bonds to three Ga", "note": "With the defect in charge −3, 4 bonds beyond the defect's own atoms have formed or broken, so the changes include a rearrangement of the stack."}]}, {"quantity": "the change that the defect makes in an atom's N 1s binding energy, in eV, with the defect in charge +3", "methods_and_checks": ["XPS binding energies by ΔSCF in VASP 6.6.1, with plane waves to 420 eV and PAW potentials, in the screened hybrid HSE06, the meta-GGA r²SCAN and the GGA PBEsol, each self-consistent. A binding energy is the total energy with one core electron taken from one atom, less the ground state's, with the atoms held. The valence electrons relax about the hole. The hole is spherical and has no spin, and the other core electrons are frozen, so there are no multiplets, spin–orbit splittings, satellites or widths. The structures were relaxed beforehand in our DFT code's HSE06. The runs have the one k-point (¼, ¼, ¼). The electron leaves the cell, and the hole's periodic images are removed by this study's own solution of Komsa and Pasquarello's model, with the layers' calculated optical permittivities. That leaves a lone hole at its nearest interface, with the thick layer on each side going on for ever, and with any layer of under 8.5 Å between them as it is. No layer has free carriers. The defect has the lowest form that a search found near its site, from starts that were built by rule or proposed by learned potentials. It's named as it was built, and its bonds show what it became. Only a few of the added and near atoms have a hole. Most near ones were picked for a bond to an added atom or for the largest change of their potential in our DFT code, so they aren't typical. Each charge has the spin that a search for lower electronic states found in our DFT code, and keeps it with the hole. Of the charges that stayed at the defect, those given are up to three that HSE06 has lowest as the Fermi level crosses the gap of GaN, with the one at its top, and the neutral one of a bare O vacancy. None under −4 was tried, and those over +4 only for some impurities and added protons. The defect's own images are removed by that model too, with static permittivities, and its cell is lined up with the clean stack at the far atoms. Each binding energy is calculated as a difference from the same line in a gas, and put on an absolute scale by the measured N 1s at 405.56 eV in NH₃ (as given in Huang, J. Chem. Theory Comput., 20, 7990, 2024). A shift uses no measured value. The valence edge of GaN is its bulk's, at the layer's middle in the clean stack, in each functional's own bands, and a crystal's includes spin–orbit coupling. Its distance from this cell's last filled level is our DFT code's, with r²SCAN's for PBEsol. A measurement from the Fermi level is higher by that level's height over the edge. Against measurements, this study's HSE06 values (r²SCAN's at metals) were off on average by 0.32 eV (28.4%) in 55 shifts of atoms at interfaces or defects (with the right sign in 50 of the 51 of 0.3 eV or more), 0.33 eV (12.1%) in 16 shifts between layers (with the right sign in 16 of the 16 of 0.3 eV or more) and 0.42 eV (42% of a typical shift of 1 eV) in 38 lines counted from another element's or from a metal's Fermi level. Our marks are 25% with nine right signs in ten for each of the first two groups, and 0.5 eV for the third. By those, the first misses. Without GeO₂'s values, whose miss led us to change Ge's PAW file, the first group was 0.29 eV (26.6%) off, and the first misses. 49 more measured values have no calculated one. A measured peak's assignment to a bonding is itself often inferred, and some were measured on another shell, as Ga's and Ge's 3d. As a test of the frozen core, HSE06's shifts between gas molecules were set against all-electron ΔSCF in PySCF: N 1s was, on average over 5 shifts, 0.07 eV (2%) off. Each value is one atom's, in one small model, and atoms of one bonding differ by a few tenths of an eV in a glass. The core is frozen but for the hole."], "members": [{"member": "a vacancy of Ga (built at Ga79), 6.1 Å into the GaN from interface 1: N94, 1.6 Å from the defect's centre, with bonds to two Ga and one N", "note": "With the defect in charge +3, a neighbouring N has moved into the vacant site; N74 lies 2.0 Å from its own site in the clean stack; N74 has moved onto the site of Ga79.", "HSE06": 2.9, "r²SCAN": 2.74, "PBEsol": 2.53}, {"member": "a vacancy of Ga (built at Ga110), 3.4 Å into the GaN from interface 1: N94, 2.0 Å from the defect's centre, with bonds to three Ga", "note": "With the defect in charge +3, a neighbouring N has moved into the vacant site; N125 lies 2.2 Å from its own site in the clean stack; N125 has moved onto the site of Ga110; 9 bonds beyond the defect's own atoms have formed or broken, so the changes include a rearrangement of the stack. Going by the potential at this atom in our DFT code's HSE06, a cell of twice the area would add -0.13 eV to its line.", "HSE06": -0.57, "r²SCAN": -0.48, "PBEsol": -0.43}], "agreement": {"margin": 0.1, "all methods": {"on_each_member's_sign": {"agree": 2, "disagree": 0}, "on_each_pair's_order": {"agree": 1, "disagree": 0}}, "r²SCAN against HSE06": {"on_each_member's_sign": {"agree": 2, "disagree": 0}, "on_each_pair's_order": {"agree": 1, "disagree": 0}, "mean_difference": -0.035, "mean_absolute_difference_as_percent_of_the_mean_size": 7.2, "mean_absolute_difference_in_changes_between_members_as_percent_of_their_mean_size": 7.2}, "PBEsol against HSE06": {"on_each_member's_sign": {"agree": 2, "disagree": 0}, "on_each_pair's_order": {"agree": 1, "disagree": 0}, "mean_difference": -0.115, "mean_absolute_difference_as_percent_of_the_mean_size": 14.7, "mean_absolute_difference_in_changes_between_members_as_percent_of_their_mean_size": 14.7}}}]}